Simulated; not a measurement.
{"material": "amorphous B₆₆N₂₆C₈ at 3.087 g/cm³", "nominal_atomic_percent": {"B": 66.0, "C": 8.0, "N": 26.0}, "how_its_cells_were_made": "Learned potentials (NEPs) cooled 6 melts of about 100 atoms (starting temperature 4000 to 4700 K) at 9 to 160 K/ps, at the stated density. Of several coolings of each, the amorphous one of lowest energy was annealed by the learned potential PET-MAD. The amorphous ones were 6 from NEP89. VASP, in r²SCAN+rVV10 without spin, then relaxed each glass's atoms at 0 K. Springs hindered gas molecules from forming while it was hot. The density is an input. So fast a quench leaves far more dangling bonds than a real film has, and the composition may really crystallise or unmix.", "cell": "Number 4 of 6. One cell's values scatter about the glass's.", "atoms_in_the_cell": {"B": 66, "C": 8, "N": 26}, "structure": {"method": "A learned potential's quench, last relaxed in r²SCAN+rVV10 by our DFT code.", "cubic_cell_side_angstrom": 8.579, "positions_angstrom": {"B": [[5.9, 3.97, 6.26], [4.8, 2.92, 4.99], [8.2, 6.29, 0.48], [5.76, 3.09, 7.78], [3.69, 5.88, 3.05], [2.23, 6.39, 4.55], [2.41, 5.9, 0.19], [6.15, 2.08, 2.84], [1.35, 7.35, 1.18], [2.02, 7.72, 6.67], [4.77, 6.4, 7.15], [0.27, 8.23, 7.7], [7.35, 6.43, 3.98], [3.85, 3.32, 2.73], [7.67, 0.62, 1.17], [7.34, 6.13, 6.62], [1.06, 5.24, 4.73], [0.97, 3.97, 0.21], [4.29, 0.84, 3.79], [2.35, 0.5, 4.16], [8.15, 8.38, 5.36], [7.24, 1.62, 5.55], [2.46, 7.57, 2.54], [4.26, 7.4, 2.44], [2.58, 4.28, 0.72], [0.56, 2.11, 1.72], [8.55, 1.01, 3.95], [5.27, 5.23, 1.25], [3.69, 8.05, 5.97], [3.65, 5.09, 7.9], [3.32, 3.66, 5.15], [7.11, 3.97, 1.06], [3.32, 0.41, 2.41], [6.48, 0.23, 7.82], [4.41, 3.75, 0.22], [7.65, 3.23, 3.52], [6.33, 8.35, 2.83], [5.96, 4.71, 2.66], [4.85, 5.77, 4.6], [0.5, 4.81, 2.5], [2.18, 5.85, 1.9], [5.42, 4.76, 8.07], [5.81, 7.87, 5.25], [5.63, 2.21, 6.24], [7.35, 4.55, 4.47], [1.98, 3.63, 6.47], [6.07, 7.25, 0.12], [6.19, 0.54, 6.23], [8.07, 2.15, 7.99], [3.2, 4.91, 6.32], [1.22, 5.81, 7.41], [1.73, 8.45, 8.46], [1.39, 2.99, 4.02], [3.6, 1.93, 5.98], [5.17, 1.42, 7.66], [2.28, 5.07, 3.44], [1.93, 0.43, 1.53], [3.3, 1.48, 1.02], [3.3, 8.08, 7.81], [1.87, 1.61, 8.32], [5.46, 0.4, 0.5], [0.38, 0.55, 2.18], [0.22, 8.06, 3.59], [8.51, 3.76, 6.3], [1.06, 1.48, 6.05], [8.14, 7.57, 1.58]], "C": [[1.73, 7.65, 3.9], [3.82, 6.7, 8.44], [4.59, 4.51, 5.42], [3.43, 3.02, 1.21], [6.19, 6.1, 7.64], [2.08, 6.16, 6.05], [4.88, 6.77, 1.05], [4.08, 0.71, 8.48]], "N": [[4.67, 6.96, 5.73], [7.06, 3.08, 8.48], [0.76, 8.56, 6.28], [7.33, 1.84, 4.02], [8.51, 6.61, 7.61], [4.51, 4.68, 2.5], [7.28, 4.61, 5.98], [1.29, 1.56, 4.5], [6.66, 3.41, 2.38], [6.2, 5.52, 3.89], [4.81, 2.29, 3.56], [2.27, 2.12, 6.85], [7.25, 7.14, 5.35], [0.5, 3.24, 2.81], [5.32, 8.27, 3.78], [0.9, 4.32, 7.35], [8.34, 2.26, 6.45], [7.83, 0.65, 8.28], [3.54, 0.68, 5.14], [8.41, 4.86, 1.08], [8.47, 5.44, 3.85], [6.28, 0.85, 1.79], [7.5, 7.47, 2.96], [1.01, 3.86, 5.23], [2.74, 3.65, 3.75], [0.76, 2.48, 0.29]]}}, "density": {"method": "It's an input.", "g_per_cm3": 3.09}, "pressure": {"method": "The static pressure at that density, in r²SCAN+rVV10 by our DFT code.", "known_error": "It was within 1.5 GPa of VASP's in 19 films. It depends on the quench, and isn't a prediction of a deposited film's stress.", "caution": "Some of these results are doubtful; see the notes after them.", "gpa": 16.3, "notes_on_the_results": {"caution": ["At this density the quenched network is strongly compressed, so the values below aren't those of a film that is free of stress."]}}, "thermal_conductivity": {"method": "Calculated by the harmonic theory of Allen and Feldman, in r²SCAN+rVV10 without spin, by our plane-wave PAW DFT code. That relaxed the cell's atoms again at its volume, to 0.003 eV/Å, and found its force constants by perturbation theory, at 500 eV and the k-point (¼, ¼, ¼). They were interpolated to 4×4×4 wavevectors. The long-ranged forces of the Born charges are left out in this cell, and the levels there are smeared by 0.05 eV. A mode's diffusivity sums its couplings to the others by the heat flux, and we gave that sum's delta function a Gaussian's standard deviation of 2.5 meV, which is four spacings of the lower half of the modes. The modes have Bose–Einstein statistics, and the structure is frozen at every temperature. Anharmonicity, the long free paths of sound waves, any electrons' heat and a film's interfaces are left out.", "known_error": "It failed its check, and can read far too low. For 17 films of silicon nitride, silicon and carbon at room temperature, it gave a median 0.7 of the measured value, and 0.4 to 1.0 for eight in ten. It told them apart no better than one constant does. Hydrogenated silicon came out at a third of the measured value, and a bulk diamond-like carbon at under a tenth. Three carbon films read 0.8 to 1.5 at room temperature, and 0.4 to 0.9 at 100 K.", "cautions": ["Some of these results are doubtful; see the notes after them."], "at_300_k_w_per_m_k": 2.17, "along_x_y_and_z_at_300_k_w_per_m_k": [2.0, 2.28, 2.21], "by_temperature_w_per_m_k": {"100 K": 0.492, "150 K": 0.96, "200 K": 1.43, "250 K": 1.83, "300 K": 2.17, "400 K": 2.64, "500 K": 2.94, "600 K": 3.14}, "notes_on_the_results": {"cautions": ["In this cell, halving or doubling the Gaussian changes the value at 300 K by 13%.", "In this cell, halving or doubling the Gaussian changes the value at 100 K by 39%.", "Its response to a field was very uneven, or off by over 10% by the program's estimate, so it was run again without the field."]}}, "run_times": ["r²SCAN+rVV10 relaxation, perturbation theory with a field and Allen–Feldman sums in our DFT code (100 atoms): 337 s on 16 vCPUs (AMD EPYC).", "r²SCAN+rVV10 relaxation, perturbation theory and Allen–Feldman sums in our DFT code (100 atoms): 240 s on 16 vCPUs (AMD EPYC)."]}